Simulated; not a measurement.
{"formula": "TlW2MoO8", "space_group": "P-3m1", "property": "effective masses", "method": {"name": "r²SCAN+U without spin–orbit coupling or phonons, as the bare bands' conductivity masses, averaged over each edge's carriers at 300 K", "program": "The DFT code and BoltzTraP2 26.3.1"}, "notes": ["A carrier's mass is the harmonic mean over directions.", "The distance to the next band is the least at one k-point, among the states within 0.1 eV of the edge.", "The masses are averaged over magnetic domains.", "Spin–orbit coupling on its heavy atoms can change the masses markedly.", "The moments are held in their order, which a real crystal may have lost at 300 K. Another order, even of nearly the same energy, can halve or double a heavy mass.", "Values are capped at 50 mₑ. A heavier mass is only rough, and the interpolation's noise can make it far too light.", "These masses can depend strongly on the U, and with the same U two codes differed by a quarter in one of our tests. Real carriers in such a crystal may hop as small polarons, which are left out.", "The remaining notes are on the crystal's structure and ground state.", "The gap in r²SCAN+U may be too narrow, but a U on Mo or W can also open a gap in a crystal that is really a metal.", "r²SCAN+U can choose the wrong magnetic order, or give one to a crystal that really has none."], "caution": "Some of these results are doubtful; see the notes after them.", "structure": {"cell": {"a": 5.842, "c": 7.393}, "sites": [["Tl", "1a", 0, 0, 0], ["W", "2d", "1/3", "2/3", 0.2536], ["Mo", "1b", 0, 0, 0.5], ["O", "2d", "1/3", "2/3", 0.0179], ["O", "6i", 0.1658, 0.8342, 0.3313]], "relaxed_in": "r²SCAN+U (U = 3 eV on W and 2.7 eV on Mo)", "starting_structure": "a calculated one from the Alexandria database"}, "values": {"electron_mass_mₑ": 1.8, "electron_masses_by_direction_mₑ": {"in the ab plane": 1.3, "along c": 11}, "electron_density_of_states_mass_mₑ": 2.3, "effective_density_of_conduction_states_at_300_K_per_cm3": 8.7e+19, "distance_to_the_next_conduction_band_of_its_spin_eV": 0.15, "hole_mass_mₑ": 3.1, "hole_masses_by_direction_mₑ": {"in the ab plane": 2.1, "along c": "over 50"}, "hole_density_of_states_mass_mₑ": 7.7, "effective_density_of_valence_states_at_300_K_per_cm3": 5.4e+20, "distance_to_the_next_valence_band_of_its_spin_eV": 0.13}, "ground_state": {"method": "r²SCAN+U", "program": "dft", "energy_above_hull_meV_per_atom": 26, "magnetic_order": "antiferromagnetic"}, "notes_on_the_results": {"notes": ["Holes: 2.07 mₑ in the ab plane and 650 along c, with a harmonic mean of 3.11. Their density-of-states mass, with all bands and valleys, is 7.69 mₑ. At the edge's own wavevector, the next band of its spin lies 0.25 eV lower. Among the states within 0.1 eV of the edge, that vertical distance falls to about 0.13 eV.", "The magnetic cell is twice as large as the crystal's primitive cell. That folds the bands, so the next band can be the same one, brought from another wavevector."], "on_the_method": {"known_error": "We have no test on magnets or on bands as narrow as its holes', whose masses depend strongly on the functional and the U, and whose real carriers often hop as small polarons."}}, "run_times": {"this_property": ["r²SCAN+U single point with band energies, 6 runs (24 atoms, 144 k-points, spin-polarised): from 44 s (bands at 255 k-points) to 6.5 min (bands at 320 k-points) on 16 vCPUs, summing to 18 min.", "BoltzTraP2, band interpolation and Boltzmann transport (24 atoms, 12 bands, 543 irreducible k-points): 9 s on 4 vCPUs (AMD EPYC).", "Together these used 4.7 vCPU-hours."]}}